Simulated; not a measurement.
{"formula": "Rb2Au3Tl", "space_group": "Pmma", "property": "Seebeck coefficient against doping and temperature", "of": {"carriers": "holes"}, "method": {"name": "Boltzmann equation at a constant relaxation time, on r²SCAN's bands with spin–orbit coupling", "program": "The DFT code and BoltzTraP2 26.3.1", "known_error": "In our tests on six undoped semimetals at 300 K, it had the wrong sign in four, and missed the measured coefficients by 9 to 177 μV/K. In later tests with the DFT code on ScAs and WSi₂, whose bands overlap by over 1 eV, it had the right signs, and missed their small coefficients by up to 7 μV/K. Our only test on a doped crystal whose bands overlap by over 0.1 eV in r²SCAN was Cu₃SbSe₄, which is really a semiconductor, and there it missed measured coefficients by up to 340 μV/K. Our checks add no k-points between the lines that a note describes, so a value can occasionally be off by several times what they show, above all where many bands cross near an edge, as in a supercell."}, "notes": ["Each mass is that of one parabolic band with as many holes and the same conductivity or Seebeck coefficient. Those are of the holes alone, and count the undoped crystal's own among them.", "The values without an axis are for grains of all orientations side by side.", "While one sign of carrier conducts, the coefficient depends on how the relaxation time changes with energy, and not on its length. The second set of values has scattering in proportion to the density of states, which in doped crystals missed measurements by more, nearly always falling short, and sometimes had the wrong sign. Among undoped semimetals it had the measured sign in CoSi, NbP, NbAs, TaAs and ScAs, but on r²SCAN's bands not in Fe₂VAl.", "Doping only moves the Fermi level in the static crystal's bands, which is crude at 10²¹ per cm³. Phonon drag and polarons are left out, and whether the crystal can be so doped or so heated isn't calculated."], "caution": "Some of these results are doubtful; see the notes after them.", "values": {"net_doping_per_cm3": [1e+18, 1e+19, 1e+20, 1e+21], "seebeck_coefficient_microvolt_per_K": {"300 K": [0, 0, 2, 10], "600 K": [-5, -5, -1, 17], "900 K": [-14, -13, -8, 23]}, "seebeck_coefficient_with_scattering_by_density_of_states_microvolt_per_K": {"300 K": [0, 0, -2, 31], "600 K": [-8, -8, -9, 25], "900 K": [-10, -10, -9, 16]}, "seebeck_coefficient_by_axis_microvolt_per_K": {"a": {"300 K": [22, 21, 18, 20], "600 K": [38, 38, 37, 34], "900 K": [45, 45, 48, 45]}, "b": {"300 K": [-23, -23, -20, -12], "600 K": [-48, -48, -44, -16], "900 K": [-68, -68, -65, -20]}, "c": {"300 K": [-9, -9, -6, -11], "600 K": [-26, -25, -22, -18], "900 K": [-43, -43, -40, -21]}}, "conductivity_over_relaxation_time_1e18_per_ohm_m_s": {"300 K": [44, 44, 44, 53], "600 K": [46, 46, 46, 54], "900 K": [49, 49, 48, 55]}, "conductivity_over_relaxation_time_by_axis_1e18_per_ohm_m_s": {"a": {"300 K": [59, 59, 64, 110], "600 K": [59, 59, 63, 110], "900 K": [62, 62, 65, 110]}, "b": {"300 K": [39, 39, 36, 25], "600 K": [42, 42, 39, 26], "900 K": [46, 46, 43, 28]}, "c": {"300 K": [35, 35, 34, 27], "600 K": [37, 37, 35, 27], "900 K": [39, 39, 37, 28]}}, "undoped_seebeck_coefficient_microvolt_per_K": {"300 K": 0, "600 K": -5, "900 K": -14}, "undoped_seebeck_coefficient_with_scattering_by_density_of_states_microvolt_per_K": {"300 K": 0, "600 K": -8, "900 K": -10}, "undoped_seebeck_coefficient_by_axis_microvolt_per_K": {"a": {"300 K": 22, "600 K": 38, "900 K": 45}, "b": {"300 K": -23, "600 K": -48, "900 K": -68}, "c": {"300 K": -9, "600 K": -26, "900 K": -43}}, "undoped_conductivity_over_relaxation_time_1e18_per_ohm_m_s": {"300 K": 44, "600 K": 46, "900 K": 49}, "undoped_conductivity_over_relaxation_time_by_axis_1e18_per_ohm_m_s": {"a": {"300 K": 59, "600 K": 59, "900 K": 62}, "b": {"300 K": 39, "600 K": 42, "900 K": 46}, "c": {"300 K": 35, "600 K": 37, "900 K": 39}}, "undoped_carriers_of_each_sign_per_cm3": {"300 K": 1.7e+20, "600 K": 2e+20, "900 K": 2.6e+20}, "fermi_level_below_the_valence_band_top_eV": {"300 K": [0.2, 0.2, 0.23, 0.44], "600 K": [0.2, 0.2, 0.23, 0.45], "900 K": [0.2, 0.2, 0.23, 0.44]}, "conductivity_mass_in_electron_masses": {"300 K": [0.2, 0.21, 0.23, 0.54], "600 K": [0.25, 0.25, 0.27, 0.55], "900 K": [0.31, 0.31, 0.33, 0.56]}, "seebeck_mass_in_electron_masses": {"300 K": [0.46, 0.46, 0.44, 0.43], "600 K": [0.48, 0.48, 0.48, 0.45], "900 K": [0.5, 0.5, 0.5, 0.49]}, "highest_power_factor_over_relaxation_time_1e10_W_per_m_K2_s": {"300 K": 0.54, "600 K": 1.6, "900 K": 2.9}, "doping_at_that_power_factor_per_cm3": {"300 K": 1e+21, "600 K": 1e+21, "900 K": 1e+21}, "seebeck_coefficient_at_that_power_factor_microvolt_per_K": {"300 K": 10, "600 K": 17, "900 K": 23}, "overlap_of_these_bands_eV": 0.42}, "structure": {"cell": {"a": 5.719, "b": 6.833, "c": 9.123}, "sites": [["Rb", "2e", 0.25, 0, 0.3709], ["Rb", "2f", 0.25, 0.5, 0.1317], ["Au", "2a", 0, 0, 0], ["Au", "4k", 0.25, 0.2087, 0.7849], ["Tl", "2f", 0.25, 0.5, 0.5736]], "relaxed_in": "r²SCAN", "starting_structure": "a measured one from the Crystallography Open Database"}, "ground_state": {"method": "r²SCAN", "program": "dft", "energy_above_hull_meV_per_atom": 0, "magnetic_order": "none"}, "notes_on_the_results": {"notes": ["The undoped crystal's own electrons and holes change the coefficient by 10 μV/K or more up to 10²⁰ per cm³ at 300 K, up to 10²⁰ at 600 K and up to 10²¹ at 900 K, and the second set's often at heavier doping and lower temperature too. Those values, of which some even have their sign reversed, hang on the overlap, and on giving electrons and holes the same relaxation time. r²SCAN can close a real gap. HSE06 gives these bands no gap.", "The bands have an overlap of 0.42 eV, against an overlap of 0.53 eV without spin–orbit coupling. A narrow gap or an overlap can change much with the method, and these results with it.", "Within 0.3 eV of their top, the valence bands have maxima at a point near k = (0.08, 0.1, 0.5) (4 valleys) and at a point near k = (0.08, 0.5, 0) (2 valleys, 0.02 eV lower). Here k is in the reciprocal axes of the conventional cell. Valleys with a barrier of under 15 meV between them count as one. Where two bands cross, the interpolation can make the crossing look like a valley.", "The sums count the calculated bands' states within 1.2 eV of the band edges, with BoltzTraP2's limit on the Fermi function's argument (fd._FD_XMAX) set to 60. For the second set, our script finds the mean squared velocity at each energy in bins of 0.005 meV, on up to eight randomly shifted k-meshes.", "BoltzTraP2 interpolated the bands from 1,894 k-points that symmetry leaves distinct, and misses further points near the edges by about 1 meV. The crystal's lattice planes lie up to 9.1 Å apart, so each k-point near a band edge was put on a line of 12 across the zone, at right angles to those planes. As a check, the sums were repeated with lines of half as many, and with a Fourier series that is smoother from one line to the next, and on a coarser mesh of the interpolated bands, each time with other random shifts. That changes the given tables of Seebeck coefficients and conductivities by 1% or less, with a coefficient's size taken as at least 86 μV/K and at most 500.", "If the real crystal has a gap, even HSE06 may leave it too narrow or closed, since the structure was relaxed without one, which can move the bonds that set it.", "The undoped values hang on the overlap, and the coefficient above all on the assumption that electrons and holes have the same relaxation time.", "The highest power factor is sought among the dopings of 10¹⁷ to 10²¹ per cm³ that give the coefficient the carriers' own sign, and leave the Fermi level within 0.5 eV of the overlap. At 300, 600 and 900 K it is still rising at one of those limits. At 300, 600 and 900 K its coefficient is under 100 μV/K in size, so the carriers' own conduction of heat would leave a poor thermoelectric."]}, "run_times": {"this_property": ["r²SCAN+SOC single point with band energies, 6 runs (12 atoms, 160 k-points): from 35 s (bands at 30 k-points) to 2.1 min (bands at 130 k-points) on 16 vCPUs, summing to 7.1 min.", "r²SCAN+SOC single point with band energies, 6 runs (12 atoms, 160 k-points): from 2.8 min to 4.1 min (both of those: bands at 203 k-points) on 16 vCPUs (Intel Xeon), summing to 21 min.", "BoltzTraP2, band interpolation and Boltzmann transport, 4 runs (12 atoms, 9 bands): from 33 s to 70 s (both of those: 1,894 irreducible k-points) on 4 vCPUs (AMD EPYC), summing to 3.5 min.", "BoltzTraP2, band interpolation and search for valleys (12 atoms, 9 bands, 683 irreducible k-points): 12 s on 4 vCPUs (AMD EPYC).", "Together these used 7.8 vCPU-hours."]}}